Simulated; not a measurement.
{"formula": "Pb2Cd(BO3)2", "space_group": "C2/m", "property": "relaxed structure and formation energy", "method": {"name": "r²SCAN", "program": "dft", "known_error": "On oxides and halides in our tests, it missed measured formation enthalpies by 0.07 eV per atom and volumes by 1% on average. Its competing phases and elements may have used any of our builds. Put on one zero, their energies agreed within 0.13 meV per atom in nine of ten, but about one magnetic run in fifty ended in another state."}, "notes": ["A learned potential took the relaxation's first steps, and DFT finished it. No distortion of lower symmetry was looked for, except any that an order of spins or orbitals brings, so the crystal may be unstable against one.", "The values with spin–orbit coupling rest on a further run, with no atom moved. All the others leave it out. In our tests on four compounds of Pb, formation energies lay 0.12 eV per atom below measured enthalpies on average without the coupling, and 0.03 below with it.", "The hull is built from a list of measured and predicted phases of these elements, in the same method. Most of those were relaxed by a learned potential and then loosely by DFT, which in a few left the potential's cell as it was.", "Without spin–orbit coupling, which lowers free atoms of Tl, Pb, Bi and Po, the cohesive energy is too high.", "A label such as O1 counts that element's sites, in the structure's order.", "The formation energy is relative to fcc Pb, hcp Cd, α-rhombohedral B and O₂ molecules.", "Our list of phases has no other structure of this formula, so none was compared.", "The gap in r²SCAN is typically 20 to 30% too narrow, by our tests.", "With spin–orbit coupling a gap in r²SCAN is usually too narrow, so it needn't be nearer the real one than the gap without."], "values": {"formation_energy_eV_per_atom": -1.881, "energy_above_hull_meV_per_atom": 44, "cohesive_energy_eV_per_atom": 5.17, "band_gap_eV": 2.99, "gap_is_direct": false, "least_direct_gap_eV": 3.17, "density_g_per_cm3": 7.55, "volume_Å3_per_atom": 12.88, "magnetic_order": "none", "formation_energy_with_spin_orbit_eV_per_atom": -1.819, "band_gap_with_spin_orbit_eV": 2.69, "least_direct_gap_with_spin_orbit_eV": 2.89, "dimensions_of_bonding": 3, "is_polar": false, "nearest_neighbours_Å": {"B–O": 1.36, "Cd–O": 2.24, "Pb–O": 2.49}, "neighbours": {"Pb": "9 O at 2.49 to 2.91 Å", "Cd": "6 O (4 at 2.24 and 2 at 2.43 Å) [CdO₆ octahedron, angles 85 to 95°]", "B": "3 O (1 at 1.36 and 2 at 1.39 Å)", "O1": "1 B at 1.36 Å, 1 Cd at 2.43 Å and 3 Pb (1 at 2.69 and 2 at 2.89 Å)", "O2": "1 B at 1.39 Å, 1 Cd at 2.24 Å and 3 Pb (1 at 2.49, 1 at 2.74 and 1 at 2.91 Å)"}, "shortest_distances_of_other_pairs_Å": {"Pb–B": 2.93, "Pb–Cd": 3.4, "Pb–Pb": 3.44}, "lowest_mixture_of_other_formulas": [{"formula": "Pb3Cd3(BO3)4", "space_group": "P6_3/m", "share_of_atoms": 0.667, "formation_energy_eV_per_atom": -1.931, "structure_is_from": "the Materials Project"}, {"formula": "Pb8O3(B2O5)(BO3)2", "space_group": "Aea2", "share_of_atoms": 0.197, "formation_energy_eV_per_atom": -1.81, "structure_is_from": "the Materials Project"}, {"formula": "Pb2B2O5", "space_group": "P1", "share_of_atoms": 0.136, "formation_energy_eV_per_atom": -2.056, "structure_is_from": "the Materials Project"}], "energy_above_that_mixture_meV_per_atom": 44}, "structure": {"cell": {"a": 9.339, "b": 5.378, "c": 6.434, "beta": 118.74}, "sites": [["Pb", "4i", 0.2073, 0, 0.6866], ["Cd", "2a", 0, 0, 0], ["B", "4i", 0.458, 0, 0.24], ["O", "4i", 0.2932, 0, 0.1501], ["O", "8j", 0.0483, 0.2812, 0.2841]], "relaxed_in": "r²SCAN", "before_relaxation": {"source": "a calculated one from the Alexandria database", "space_group": "C2/m", "cell": {"a": 9.468, "b": 5.457, "c": 6.526, "beta": 118.29}, "sites": [["Pb", "4i", 0.2072, 0, 0.6913], ["Cd", "2a", 0, 0, 0], ["B", "4i", 0.4615, 0, 0.2342], ["O", "4i", 0.298, 0, 0.1404], ["O", "8j", 0.052, 0.283, 0.2813]]}}, "notes_on_the_results": {"notes": ["Through its 9 O, Pb shares faces with 1 Pb and 1 Cd, edges with 4 Pb, 3 Cd and 3 B, and corners with 6 Pb and 3 B. Through its 6 O, Cd shares faces with 2 Pb, edges with 6 Pb, and corners with 6 B. Through its 3 O, B shares edges with 3 Pb, and corners with 3 Pb and 3 Cd.", "No moments survive from a start with parallel spins.", "The band gap is indirect, from the zone-boundary point k = (1, 0, −0.5) to the zone-boundary point k = (1, 0, 0). The least direct gap lies at the zone-boundary point k = (1, 0, 0). Here k is in the reciprocal axes of the conventional cell."]}, "run_times": {"relaxation_and_ground_state": ["The learned potential PET-MAD, first guess at the structure, which DFT may not use (11 atoms): 14 s on 4 vCPUs (Intel Xeon).", "r²SCAN single point, 2 runs (11 atoms): 7 s (45 k-points) and 18 s (60 k-points, spin-polarised) on 4 vCPUs (Intel Xeon).", "r²SCAN relaxation (11 atoms, 60 k-points, 11 steps): 22 s on 4 vCPUs (Intel Xeon).", "r²SCAN relaxation (11 atoms, 288 k-points, 2 steps): 6 s on 16 vCPUs (Intel Xeon).", "r²SCAN single point with band energies, 3 runs (11 atoms, 60 k-points): from 10 s (bands at 15 k-points) to 18 s (bands at 114 k-points) on 4 vCPUs (Intel Xeon), summing to 39 s.", "r²SCAN+SOC single point with band energies, 2 runs (11 atoms, 45 k-points): 8 s (bands at 11 k-points) and 22 s (with a search for the band edges over many further k-points) on 16 vCPUs (Intel Xeon).", "Together these used 16 vCPU-minutes."]}}